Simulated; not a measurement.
{"formula": "TlCrH2Cl8", "space_group": "P-1", "property": "effective masses", "method": {"name": "r²SCAN+U+rVV10 without spin–orbit coupling or phonons, as the bare bands' conductivity masses, averaged over each edge's carriers at 300 K", "program": "The DFT code and BoltzTraP2 26.3.1"}, "notes": ["A carrier's mass is the harmonic mean over directions.", "The distance to the next band is the least at one k-point, among the states within 0.1 eV of the edge.", "The moments are held in their order, which a real crystal may have lost at 300 K. Another order, even of nearly the same energy, can halve or double a heavy mass.", "These masses can depend strongly on the U, and with the same U two codes differed by a quarter in one of our tests. Real carriers in such a crystal may hop as small polarons, which are left out.", "The remaining notes are on the crystal's structure and ground state.", "In our tests on five chlorides and bromides, the gap in r²SCAN with a U was up to 1.5 eV too narrow.", "r²SCAN+U+rVV10 can choose the wrong magnetic order, or give one to a crystal that really has none."], "caution": "Some of these results are doubtful; see the notes after them.", "values": {"electron_mass_mₑ": 0.95, "electron_masses_by_direction_mₑ": {"at 14° from c": 0.6, "at 14° from [110]": 0.78, "at 5° from [1−10]": 5.0}, "electron_density_of_states_mass_mₑ": 1.2, "effective_density_of_conduction_states_at_300_K_per_cm3": 3.1e+19, "distance_to_the_next_conduction_band_of_its_spin_eV": 0.39, "hole_mass_mₑ": 10, "hole_masses_by_direction_mₑ": {"at 19° from the normal to the ac plane": 5.5, "at 22° from [1−11]": 13, "at 8° from [10−1]": 32}, "hole_density_of_states_mass_mₑ": 8.1, "effective_density_of_valence_states_at_300_K_per_cm3": 5.8e+20, "distance_to_the_next_valence_band_of_its_spin_eV": 0.0}, "structure": {"cell": {"a": 5.939, "b": 6.25, "c": 7.281, "alpha": 89.74, "beta": 89.97, "gamma": 91.8}, "sites": [["Tl", "1a", 0, 0, 0], ["Cr", "1b", 0, 0, 0.5], ["H", "2i", 0.2587, 0.3184, 0.7281], ["Cl", "2i", 0.2073, 0.8201, 0.7235], ["Cl", "2i", 0.2384, 0.8595, 0.277], ["Cl", "2i", 0.2467, 0.3075, 0.529], ["Cl", "2i", 0.2688, 0.3241, 0.9626]], "relaxed_in": "r²SCAN+U+rVV10 (U = 1 eV on Cr)", "starting_structure": "a calculated one from the Alexandria database"}, "ground_state": {"method": "r²SCAN+U+rVV10", "program": "dft", "energy_above_hull_meV_per_atom": 39, "magnetic_order": "antiferromagnetic"}, "notes_on_the_results": {"notes": ["HSE06 puts a band edge in another valley, so the masses may differ from these.", "The magnetic cell is twice as large as the crystal's primitive cell. That folds the bands, so the next band can be the same one, brought from another wavevector."], "on_the_method": {"known_error": "We have no test on magnets or on bands as narrow as its holes', whose masses depend strongly on the functional and the U, and whose real carriers often hop as small polarons."}}, "run_times": {"this_property": ["r²SCAN+U+rVV10 single point with band energies, 5 runs (24 atoms, 72 k-points, spin-polarised): from 21 s (bands at 58 k-points) to 71 s (bands at 261 k-points) on 16 vCPUs (AMD EPYC), summing to 3.7 min.", "BoltzTraP2, band interpolation and Boltzmann transport (24 atoms, 26 bands, 583 irreducible k-points): 14 s on 4 vCPUs (Intel Xeon).", "Together these used 60 vCPU-minutes."]}}